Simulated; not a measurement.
{"formula": "Y6SbS5", "space_group": "C2/m", "property": "relaxed structure and formation energy", "method": {"name": "r²SCAN", "program": "dft", "known_error": "On compounds other than oxides and halides in our tests, it missed measured formation enthalpies by 0.06 eV per atom and volumes by 1.6% on average. Its competing phases and elements may have used any of our builds. Put on one zero, their energies agreed within 0.13 meV per atom in nine of ten, but about one magnetic run in fifty ended in another state."}, "notes": ["A learned potential took the relaxation's first steps, and DFT finished it. No distortion of lower symmetry was looked for, except any that an order of spins or orbitals brings, so the crystal may be unstable against one.", "The values with spin–orbit coupling rest on a further run, with no atom moved. All the others leave it out.", "The hull is built from a list of measured and predicted phases of these elements, in the same method. Most of those were relaxed by a learned potential and then loosely by DFT, which in a few left the potential's cell as it was.", "In our tests the cohesive energies of 22 transition metals missed by 0.4 eV per atom on average, and a compound carries its elements' errors in proportion.", "The states at the Fermi level are averaged over about 0.1 eV.", "A label such as Y1 counts that element's sites, in the structure's order.", "The formation energy is relative to hcp Y (ferromagnetic in r²SCAN, unlike the real metal; the moments lower that metal by about 40 meV per Y atom), rhombohedral Sb and orthorhombic S₈.", "Our list of phases has no other structure of this formula, so none was compared."], "structure": {"cell": {"a": 6.913, "b": 11.978, "c": 6.942, "beta": 109.51}, "sites": [["Y", "4i", 0.2605, 0, 0.737], ["Y", "8j", 0.2371, 0.3262, 0.7341], ["Sb", "2a", 0, 0, 0], ["S", "2d", 0, 0.5, 0.5], ["S", "4g", 0, 0.3325, 0], ["S", "4h", 0, 0.1609, 0.5]], "relaxed_in": "r²SCAN", "before_relaxation": {"source": "a calculated one from the Alexandria database", "space_group": "C2/m", "cell": {"a": 6.924, "b": 11.996, "c": 6.97, "beta": 109.43}, "sites": [["Y", "4i", 0.2611, 0, 0.7372], ["Y", "8j", 0.2366, 0.3259, 0.7335], ["Sb", "2a", 0, 0, 0], ["S", "2d", 0, 0.5, 0.5], ["S", "4g", 0, 0.3324, 0], ["S", "4h", 0, 0.1601, 0.5]]}}, "values": {"formation_energy_eV_per_atom": -2.083, "energy_above_hull_meV_per_atom": 37, "cohesive_energy_eV_per_atom": 5.59, "band_gap_eV": 0.0, "states_at_fermi_level_per_eV_per_atom": 0.4, "unenhanced_sommerfeld_coefficient_mJ_per_K2_per_mol_of_atoms": 0.95, "density_g_per_cm3": 5.0, "volume_Å3_per_atom": 22.58, "magnetic_order": "none", "formation_energy_with_spin_orbit_eV_per_atom": -2.083, "band_gap_with_spin_orbit_eV": 0.0, "states_at_fermi_level_with_spin_orbit_per_eV_per_atom": 0.4, "dimensions_of_bonding": 3, "is_polar": false, "nearest_neighbours_Å": {"Y–S": 2.7, "Y–Sb": 2.96}, "neighbours": {"Y1": "5 S (1 at 2.70, 2 at 2.77 and 2 at 2.84 Å) and 1 Sb at 2.96 Å", "Y2": "5 S at 2.73 to 2.85 Å and 1 Sb at 2.97 Å", "Sb": "6 Y (2 at 2.96 and 4 at 2.97 Å) [octahedron]", "S1": "6 Y (2 at 2.70 and 4 at 2.81 Å)", "S2": "6 Y (4 at 2.84 and 2 at 2.85 Å)", "S3": "6 Y (2 at 2.73, 2 at 2.77 and 2 at 2.82 Å)"}, "shortest_distances_of_other_pairs_Å": {"Y–Y": 3.77}, "lowest_mixture_of_other_formulas": [{"formula": "YS", "space_group": "Fm-3m", "share_of_atoms": 0.833, "formation_energy_eV_per_atom": -2.264, "structure_is_from": "the Materials Project"}, {"formula": "YSb", "space_group": "Fm-3m", "share_of_atoms": 0.167, "formation_energy_eV_per_atom": -1.399, "structure_is_from": "the Materials Project"}], "energy_above_that_mixture_meV_per_atom": 37}, "notes_on_the_results": {"notes": ["Through its 5 S, each Y shares edges with 8 Y, and corners with 9 Y (Y–S–Y 96 to 180°). That count leaves out Sb.", "No lower state came from starting with parallel spins."]}, "run_times": {"relaxation_and_ground_state": ["The learned potential PET-MAD, first guess at the structure, which DFT may not use (12 atoms): 16 s on 4 vCPUs (AMD EPYC).", "r²SCAN single point, 2 runs (12 atoms): 13 s (5×5×5 k-mesh, light settings) and 14 s (32 k-points, spin-polarised) on 4 vCPUs (AMD EPYC).", "r²SCAN single point, 3 runs (12 atoms): from 8 s (7×7×7 k-mesh) to 10 s (5×5×5 k-mesh, spin-polarised, light settings) on 16 vCPUs (AMD EPYC), summing to 26 s.", "r²SCAN relaxation, 2 runs (12 atoms): 14 s (160 k-points, 5 steps) and 17 s (7×7×7 k-mesh, 4 steps) on 16 vCPUs (AMD EPYC).", "r²SCAN single point with band energies (12 atoms, 192 k-points, bands at 272 k-points): 13 s on 16 vCPUs (AMD EPYC).", "r²SCAN single point with density of states (12 atoms, 80 k-points, 640-point k-mesh for the density of states): 9 s on 16 vCPUs (AMD EPYC).", "r²SCAN+SOC single point with density of states (12 atoms, 80 k-points, 640-point k-mesh for the density of states): 42 s on 16 vCPUs (AMD EPYC).", "Together these used 35 vCPU-minutes."]}}